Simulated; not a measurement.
{"molecule": "SiCl(OMe)", "what": "The cross section and rate for the ionisation of chloro(methoxo)silicon by electrons, with its polarisability, in the gas", "formula": "CH3ClOSi", "ligands": {"OMe": "methoxo"}, "about": "Each species is calculated as one molecule in vacuum, in its lowest form found. Molecules are chosen to fill series, and some have never been made.", "series": ["The ions of MCl(OMe), in the gas", "The ions of Si(OMe)X, in the gas", "The ions of SiClX, in the gas", "The ions of SiClₙ(OMe), in the gas", "The ions of SiCl₂₋ₙ(OMe)ₙ, in the gas", "The ions of SiCl(OMe)ₙ, in the gas"], "method": {"structure": "The lowest form found of the neutral, a singlet, from starts that the learned potential OrbMol-v2 proposed. It was relaxed in ωB97X-D3(BJ), in PySCF.", "cross_section": "The binary-encounter-Bethe (BEB) model of Kim and Rudd (Phys. Rev. A 50, 3954), a formula with no fitted constant, on the binding and kinetic energies of Hartree–Fock orbitals from PySCF 2.15.1. Those are in def2-TZVP. The level with the largest share (95%) of the orbital that ωB97X-D3(BJ)'s ion lacks is moved to ωB97M-V's vertical ionisation energy, as is any that lies above that, and the others keep Hartree–Fock's energies, which are often too deep. The rates depend strongly on those levels, so they're rougher than the peak. It's the total over all the ions that a collision gives, but leaves out excitation followed by autoionisation. Orbitals of like energies are listed together. Atoms beyond Ne have that basis uncontracted, and SBKJC core potentials, after Huo and Kim (Chem. Phys. Lett. 319, 576). Ionisation from those cores is left out.", "on_G₀W₀'s_levels": "The same sum, on ωB97X-D3(BJ)'s orbitals in that basis, with their binding energies from PySCF's G₀W₀ (density-fitted, by analytic continuation), and with no level moved. Each estimates a band of the photoelectron spectrum, without spin–orbit coupling, though beyond about 20 eV a real band often breaks up into satellites. Levels that DFT puts deeper than 40 eV only keep DFT's energies, and are marked so. A level's make-up is Löwdin's, in the free atoms' orbitals.", "dipole_and_polarisability": "ωB97M-V without its VV10 term, in PySCF, with all electrons in x2c-TZVPPall and diffuse functions. The polarisability is the electronic part alone, from the dipole in small static fields."}, "checks_against_measurements": ["On 13 measured peak cross sections of main-group molecules (etchants, CO2 and halides of Si, Ga, Ge and Sn), BEB on Hartree–Fock's levels is off by a mean of 1.54 Å² (20.6%), and it misses the limits that were set beforehand (20% in values, 50% in their differences, and 85% of those with the right sign). Its mean signed error is -9.8%, and its largest is 3.71 Å². Its differences between related molecules are 38% off, and 10 of the 11 that are clearly not zero have the right sign. On those 13, BEB on G₀W₀'s levels is off by 22.7%, and misses the limits too. On 7 more (alcohols, oxides of nitrogen and C2H2), which are too few to judge, the two are off by 12.5% and 20.6%, or 16.1% and 19.5% with a rough value for SiMe4.", "The rates, and the cross sections away from the peak, aren't checked.", "On 240 measured photoelectron bands up to 20 eV, of 50 small closed-shell molecules with no metal (matched in order), G₀W₀ is off by a mean of 0.24 eV (1.6%) and at most 1.0 eV, which passes the limit of 3% that was set beforehand. On 58 measured first bands of closed shells, many with heavy atoms, G₀W₀ is off by a mean of 0.15 eV (1.3%) and at most 0.5 eV, which passes the limit of 3% that was set beforehand. Radicals' aren't checked.", "On 16 measured polarisabilities (of hydrides, halides, three metallocenes and OsO4), ωB97M-V is off by a mean of 0.31 Å³ (3.6%), which passes the limit of 6% that was set beforehand, as do its trends. It had no case like this one, so this counts as unchecked."], "vertical_ionisation_energy_eV": {"ωB97M-V": 9.79, "PBE0-D3(BJ)": 9.62, "r²SCAN-D4": 9.48, "B2GP-PLYP-D3(BJ)": 9.66, "CCSD(T)": 9.8}, "Hartree–Fock_orbitals_[binding_eV,kinetic_eV,electrons]": [[9.8, 18.2, 2, "moved to the ionisation energy"], [12.6, 26.2, 2], [12.6, 29.8, 2], [13.4, 39.5, 2], [13.5, 44.8, 2], [15.9, 24.0, 2], [17.6, 37.6, 4], [19.5, 40.2, 2], [26.0, 41.3, 2], [29.5, 14.4, 2], [37.4, 69.5, 2], [307.2, 436.0, 2], [560.0, 794.4, 2]], "BEB_cross_section_Å²": {"10 eV": 0.0392, "12 eV": 0.423, "15 eV": 1.5, "20 eV": 3.72, "30 eV": 7.0, "50 eV": 9.66, "70 eV": 10.2, "100 eV": 9.91, "200 eV": 7.81, "500 eV": 4.56, "1000 eV": 2.76}, "its_peak": {"eV": 73, "Å²": 10.2}, "BEB_rate_coefficient_for_Maxwellian_electrons_m³_per_s": {"kT = 2 eV": {"value": 2.5e-16, "with_the_methods'_highest_and_lowest_ionisation_energies": [2.5e-16, 2.9e-16]}, "kT = 3 eV": {"value": 2e-15, "with_the_methods'_highest_and_lowest_ionisation_energies": [2e-15, 2.2e-15]}, "kT = 5 eV": {"value": 1.3e-14, "with_the_methods'_highest_and_lowest_ionisation_energies": [1.3e-14, 1.4e-14]}, "kT = 10 eV": {"value": 7e-14, "with_the_methods'_highest_and_lowest_ionisation_energies": [7e-14, 7.2e-14]}}, "on_G₀W₀'s_levels": {"G₀W₀_levels_[binding_eV,kinetic_eV,electrons,make-up]": [[9.9, 20.2, 2, "40% Si 3s, 28% Si 3p"], [11.8, 37.2, 4, "60% Cl 3p, 30% O 2p"], [12.4, 39.5, 2, "34% O 2p, 28% Cl 3p"], [12.5, 32.3, 2, "43% Cl 3p, 24% O 2p"], [14.9, 24.9, 2, "50% Cl 3p"], [16.2, 35.8, 4, "41% C 2p, 32% O 2p"], [18.0, 39.3, 2, "39% O 2p, 20% C 2p"], [23.3, 42.9, 2, "37% C 2s, 28% H 1s"], [24.9, 14.6, 2, "84% Cl 3s"], [31.8, 69.6, 2, "67% O 2s"], [281.2, 435.6, 2, "99% C 1s", "DFT's"], [523.7, 793.8, 2, "100% O 1s", "DFT's"]], "BEB_cross_section_Å²": {"10 eV": 0.0216, "12 eV": 0.413, "15 eV": 1.77, "20 eV": 4.34, "30 eV": 7.93, "50 eV": 10.8, "70 eV": 11.3, "100 eV": 10.9, "200 eV": 8.56, "500 eV": 4.97, "1000 eV": 3.0}, "its_peak": {"eV": 72, "Å²": 11.3}, "BEB_rate_coefficient_for_Maxwellian_electrons_m³_per_s": {"kT = 2 eV": 2.8e-16, "kT = 3 eV": 2.3e-15, "kT = 5 eV": 1.5e-14, "kT = 10 eV": 8e-14}, "agreement": "Its first level, at 9.87 eV, is 1% above ωB97M-V's vertical ionisation energy. Its peak is 11% above that on Hartree–Fock's levels, and its rate at kT = 3 eV is 15% above theirs."}, "in_ωB97M-V": {"dipole_moment_D": 1.66, "mean_polarisability_Å³": 9.02}, "atoms_in_ωB97X-D3(BJ)_Å": "Si 0.000 0.000 0.000; Cl 0.122 1.381 -1.592; C 2.587 -0.698 -0.902; O 1.428 -0.769 -0.082; H 2.730 -1.667 -1.385; H 2.484 0.080 -1.660; H 3.448 -0.483 -0.267", "run_times": ["ωB97X-D3(BJ) relaxations of a neutral species, with its vibrations, and its single points in four functionals and with spin–orbit coupling, and its ions at that structure, its Hartree–Fock orbitals and its dipole in small fields, in PySCF (7 atoms): 322 s on 4 vCPUs (AMD EPYC).", "ωB97X-D3(BJ) single points of a neutral and its cation, with the neutral's Hartree–Fock orbitals and G0W0 levels, in PySCF (7 atoms): 38 s on 4 vCPUs (AMD EPYC)."]}